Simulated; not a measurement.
{"material": "amorphous Zn₇₅In₁₆Al₉ oxide", "family": "amorphous oxide semiconductors", "design": {"base": "Zn", "second": "Al", "second_percent": 9, "third": "In", "third_percent": 16, "fourth": null, "fourth_percent": 0}, "nominal_atomic_percent": {"Al": 4.24, "In": 7.53, "O": 52.94, "Zn": 35.29}, "method": "One cell of this glass, which learned potentials quenched from the melt and DFT then relaxed. One cell's values scatter about the glass's. Springs kept the hot anions from pairing. So fast a quench leaves more disorder than a real glass has, and the composition may really crystallise or unmix. VASP then calculated the cells in r²SCAN+rVV10 at one k-point, without spin. A cell counts as relaxed if no force is over 0.15 eV/Å. A learned potential proposes how the ions follow a strain or a field, and directions in which it slides are pinned. That can leave one cell's modulus a fifth too high. The moduli are Voigt's averages, an upper bound. Neighbours are counted within 1.32 times the cation's usual distance to its three nearest anions, and their means are over the cations. The mean bond length averages each kind of bond's median. The formation energy is from the elements' crystals and molecules, whose runs had their own cutoff and k-meshes, with no correction. The electrons' responses are plain r²SCAN's. ε∞ is from our DFT code, by perturbation theory on a 3×3×3 mesh, with the cells as VASP had relaxed them. The ions' part of κ is VASP's, with Born charges from a finite field at one k-point. The spectrum is VASP's, of independent electrons on a 3×3×3 mesh, with the empty bands raised by HSE06's shift. Tauc's line is fitted where α is 30,000 to 200,000 per cm, and no gap is given where it ends well below the cells' lowest transitions. The index is at 633 nm, from our DFT code's ε∞, with that spectrum's dispersion.", "check_against_measurements": {"summary": "Against measurements on dense films and bulk glasses of oxides and oxynitrides, this method's mean error, and its root-mean-square error in a change, were: density 1% low and 5% (45 cases); Young's modulus 18% low and 21% (29 cases); index 1% high and 3% (34 cases); dielectric constant κ 3% low and 37% (76 cases); Tauc gap 13% low and 23% (31 cases, and 1 with no value). Over amorphous materials of all sorts, they were 1% high and 2% for 50 bond lengths, and 1% high and 13% for 53 coordination numbers. No formation energy or thermal conductivity was compared. Those cases had ε∞ from VASP's finite field at one k-point, so the index and κ with our DFT code's ε∞ haven't been compared with measurements.", "properties": {"density": {"bar": "met", "least_change_taken_as_resolved": "12%"}, "Young's modulus": {"bar": "missed, with an error in a change of 21% (23% among films), against a bar of 11% and 64% for predicting no change", "least_change_taken_as_resolved": "26%"}, "refractive index": {"bar": "missed, with an error in a change of 4.1% among films, against a bar of 3.5% and 19% for predicting no change", "least_change_taken_as_resolved": "7%"}, "dielectric constant κ": {"bar": "missed, with an error in a change of 37% (45% among films), against a bar of 15% and 90% for predicting no change", "least_change_taken_as_resolved": "57%"}, "mean bond length": {"bar": "missed, with an error in a change of 2.7% among films, against a bar of 2% and 22% for predicting no change", "least_change_taken_as_resolved": "4%"}, "mean coordination number": {"bar": "missed, with an error in a change of 13% (15% among films), against a bar of 10% and 69% for predicting no change", "least_change_taken_as_resolved": "17%"}}}, "atoms_in_the_cell": {"Al": 4, "In": 8, "O": 54, "Zn": 36}, "density_g_per_cm3": 5.449, "youngs_modulus_gpa": 94.235, "mean_coordination": 4.229, "mean_bond_length_angstrom": 1.99, "formation_energy_ev_per_atom": -1.747, "static_dielectric_constant": 11.334, "refractive_index": 2.087, "bulk_modulus_gpa": 104.394, "shear_modulus_gpa": 34.913, "electronic_dielectric_constant": 4.071, "hse06_gap_between_levels_at_gamma_ev": 2.462, "failures": [], "structure_from_the_learned_potential": {"cubic_cell_side_angstrom": 10.93, "positions_angstrom": {"Al": [[10.241, 6.755, 8.257], [3.163, 8.906, 8.153], [7.162, 7.453, 7.973], [3.324, 1.158, 5.321]], "In": [[6.627, 2.353, 5.59], [5.504, 0.036, 3.405], [10.042, 4.472, 10.436], [9.445, 5.76, 2.362], [0.151, 0.697, 5.557], [8.791, 0.593, 3.239], [1.079, 6.004, 4.926], [2.096, 5.729, 7.956]], "O": [[10.736, 7.351, 1.77], [6.336, 7.47, 1.792], [4.577, 4.927, 2.861], [5.281, 5.785, 10.74], [3.093, 7.308, 8.862], [3.48, 1.295, 10.221], [10.519, 10.037, 6.822], [6.316, 2.959, 0.56], [5.088, 3.792, 5.776], [6.987, 1.75, 3.57], [8.573, 6.339, 7.868], [4.406, 9.103, 0.082], [4.347, 0.668, 1.827], [10.363, 4.046, 1.538], [2.655, 8.779, 6.519], [0.437, 2.672, 10.115], [1.146, 1.741, 2.148], [6.444, 6.585, 4.927], [1.174, 8.012, 4.31], [3.097, 3.661, 0.909], [7.39, 0.803, 6.776], [3.074, 1.695, 6.966], [8.735, 3.357, 9.204], [8.735, 7.478, 3.694], [7.34, 8.869, 6.852], [10.332, 8.196, 9.236], [8.867, 1.489, 1.325], [2.034, 0.038, 4.776], [7.341, 9.94, 3.695], [3.254, 4.197, 8.785], [3.309, 2.314, 4.055], [0.424, 6.808, 6.859], [5.859, 6.281, 7.723], [2.065, 10.021, 9.042], [10.807, 2.292, 6.863], [6.678, 0.477, 10.155], [4.441, 9.123, 3.595], [9.553, 0.221, 9.16], [1.755, 4.637, 3.526], [8.014, 3.896, 6.033], [8.877, 9.466, 0.995], [10.089, 2.084, 4.209], [10.426, 10.358, 3.79], [4.648, 9.928, 8.187], [0.258, 5.491, 9.062], [8.81, 6.124, 0.24], [1.623, 9.897, 1.344], [7.68, 4.747, 2.92], [2.949, 5.562, 5.986], [3.049, 7.016, 1.381], [10.117, 5.099, 4.545], [6.046, 3.389, 8.373], [7.011, 8.14, 9.574], [4.99, 0.524, 5.382]], "Zn": [[4.992, 4.265, 1.024], [5.846, 9.655, 9.814], [1.518, 8.062, 1.54], [1.205, 10.897, 2.879], [5.926, 10.448, 6.832], [7.541, 2.998, 2.065], [2.929, 9.033, 4.66], [8.482, 0.043, 10.834], [2.746, 5.251, 1.998], [4.256, 3.145, 7.425], [0.158, 9.943, 8.896], [7.079, 2.382, 9.675], [3.068, 2.138, 2.155], [7.721, 4.487, 7.864], [9.711, 7.971, 0.103], [5.223, 1.332, 0.263], [8.666, 10.469, 7.462], [2.99, 10.497, 0.188], [0.401, 3.286, 3.163], [10.186, 2.033, 8.639], [10.379, 8.471, 3.423], [6.966, 6.768, 0.037], [7.358, 8.337, 4.951], [10.687, 2.0, 0.868], [4.557, 8.326, 1.899], [3.928, 7.195, 10.554], [8.094, 5.464, 4.842], [5.038, 5.811, 6.049], [7.764, 8.63, 2.258], [0.748, 8.649, 6.229], [9.858, 3.432, 5.658], [6.107, 6.014, 3.059], [3.243, 0.593, 8.465], [2.381, 2.995, 10.161], [5.133, 5.01, 9.028], [3.643, 4.144, 4.423]]}}, "structure_relaxed_by_dft": {"cubic_cell_side_angstrom": 10.895, "positions_angstrom": {"Al": [[10.195, 6.725, 8.202], [3.152, 8.86, 8.144], [7.131, 7.433, 7.945], [3.31, 1.137, 5.308]], "In": [[6.606, 2.362, 5.609], [5.495, 0.081, 3.416], [10.017, 4.444, 10.398], [9.418, 5.731, 2.358], [0.164, 0.714, 5.553], [8.766, 0.607, 3.25], [1.083, 5.997, 4.888], [2.077, 5.716, 7.92]], "O": [[10.696, 7.313, 1.763], [6.308, 7.455, 1.772], [4.568, 4.883, 2.846], [5.271, 5.748, 10.709], [3.064, 7.27, 8.858], [3.474, 1.296, 10.175], [10.495, 10.026, 6.809], [6.312, 2.932, 0.533], [5.072, 3.794, 5.75], [6.963, 1.767, 3.58], [8.528, 6.316, 7.812], [4.376, 9.075, 0.081], [4.339, 0.64, 1.814], [10.343, 4.026, 1.532], [2.648, 8.713, 6.509], [0.43, 2.649, 10.077], [1.146, 1.72, 2.15], [6.396, 6.591, 4.906], [1.194, 7.993, 4.258], [3.085, 3.651, 0.89], [7.387, 0.816, 6.78], [3.009, 1.691, 6.934], [8.702, 3.345, 9.165], [8.702, 7.455, 3.692], [7.32, 8.853, 6.837], [10.288, 8.161, 9.185], [8.832, 1.485, 1.333], [2.032, 0.012, 4.778], [7.32, 9.927, 3.682], [3.231, 4.187, 8.743], [3.315, 2.274, 4.027], [0.408, 6.788, 6.804], [5.809, 6.284, 7.708], [2.064, 9.984, 9.024], [10.809, 2.321, 6.845], [6.662, 0.46, 10.106], [4.472, 9.115, 3.616], [9.526, 0.217, 9.146], [1.758, 4.613, 3.516], [7.991, 3.902, 6.009], [8.873, 9.434, 1.005], [10.054, 2.086, 4.208], [10.389, 10.332, 3.809], [4.628, 9.886, 8.166], [0.242, 5.457, 9.003], [8.78, 6.077, 0.236], [1.58, 9.869, 1.328], [7.65, 4.743, 2.906], [2.94, 5.552, 5.958], [3.057, 7.003, 1.404], [10.086, 5.103, 4.519], [6.012, 3.359, 8.314], [7.019, 8.113, 9.55], [4.985, 0.542, 5.403]], "Zn": [[4.992, 4.226, 1.02], [5.831, 9.605, 9.792], [1.523, 8.036, 1.594], [1.22, 10.848, 2.895], [5.917, 10.417, 6.831], [7.522, 2.997, 2.053], [2.956, 8.975, 4.662], [8.456, 0.043, 10.814], [2.742, 5.232, 1.983], [4.202, 3.141, 7.374], [0.164, 9.909, 8.875], [7.061, 2.347, 9.603], [3.064, 2.126, 2.126], [7.685, 4.474, 7.838], [9.679, 7.934, 0.09], [5.21, 1.317, 0.25], [8.637, 10.409, 7.461], [2.959, 10.475, 0.187], [0.404, 3.267, 3.155], [10.148, 2.02, 8.597], [10.334, 8.464, 3.396], [6.95, 6.725, 0.035], [7.322, 8.334, 4.929], [10.659, 1.966, 0.864], [4.545, 8.339, 1.905], [3.923, 7.159, 10.538], [8.056, 5.478, 4.835], [4.995, 5.819, 6.024], [7.73, 8.609, 2.248], [0.739, 8.637, 6.19], [9.835, 3.45, 5.643], [6.071, 6.003, 3.04], [3.241, 0.584, 8.424], [2.365, 2.985, 10.11], [5.106, 4.98, 8.995], [3.623, 4.115, 4.409]]}}, "run_times": ["r²SCAN response to a field in our DFT code, 4 runs (100 to 102 atoms): 25 to 28 s each on one H100."]}